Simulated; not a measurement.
{"formula": "La3N2S", "space_group": "P-3m1", "property": "electric field gradients and quadrupole couplings", "method": {"name": "r²SCAN", "program": "dft", "known_error": "In our tests on 74 crystals, 83 quadrupole couplings of various elements lay typically 10% from the measured ones, and within 25% four times in five, though small ones can be far off."}, "notes": ["The gradients are for atoms at rest. Vzz is the tensor's principal value of largest size. A coupling is the size of eQVzz/h, for the isotope's tabulated quadrupole moment Q (Stone, IAEA, INDC(NDS)-0833, 2021). A site's number counts its element's sites in the structure's order."], "caution": "Some of these results are doubtful; see the notes after them.", "structure": {"cell": {"a": 3.833, "c": 9.785}, "sites": [["La", "1a", 0, 0, 0], ["La", "2d", "1/3", "2/3", 0.2975], ["N", "2d", "1/3", "2/3", 0.8374], ["S", "1b", 0, 0, 0.5]], "relaxed_in": "r²SCAN", "starting_structure": "a calculated one from the Open Quantum Materials Database"}, "values": {"sites": {"La1": {"Vzz_1e21_V_per_m2": 0.38, "asymmetry": 0.0, "isotope": "139La", "quadrupole_coupling_size_MHz": 1.88, "highest_NQR_line_MHz": 0.402}, "La2": {"Vzz_1e21_V_per_m2": 0.85, "asymmetry": 0.0, "isotope": "139La", "quadrupole_coupling_size_MHz": 4.25, "highest_NQR_line_MHz": 0.91}, "N": {"Vzz_1e21_V_per_m2": 0.45, "asymmetry": 0.0, "Vzz_axis": "along c", "isotope": "14N", "quadrupole_coupling_size_MHz": 0.223, "highest_NQR_line_MHz": 0.168}, "S": {"Vzz_1e21_V_per_m2": 0.73, "asymmetry": 0.0, "isotope": "33S", "quadrupole_coupling_size_MHz": 1.23, "highest_NQR_line_MHz": 0.614}}}, "ground_state": {"method": "r²SCAN", "program": "dft", "energy_above_hull_meV_per_atom": 0, "magnetic_order": "none"}, "notes_on_the_results": {"notes": ["By Löwdin's projections, N's p orbital along the axis of Vzz holds 1.37 electrons, and the two across it 1.38 each on average. These counts move charge from anions to cations, so they compare only between sites with like neighbours, and to about 0.03 electron. In our tests an imbalance of under 0.2 electron followed the gradient poorly.", "At La1, La2 and S, a coarser mesh of k-points may change the gradient by up to a quarter, or by 0.04 × 10²¹ V/m² where it is small."]}, "run_times": {"this_property": ["r²SCAN single point with electric field gradients (6 atoms, 3,087 k-points): 8 s on 16 vCPUs (AMD EPYC).", "r²SCAN single point with electric field gradients (6 atoms, 2,023 k-points): 16 s on 4 vCPUs (AMD EPYC).", "r²SCAN single point (6 atoms, 845 k-points): 15 s on 4 vCPUs (AMD EPYC).", "Together these used 4.2 vCPU-minutes."]}}